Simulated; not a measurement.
{"film": "amorphous Ga–Zn oxide (Ga:Zn = 2:1)", "defect": "an oxygen vacancy", "method": "Plane-wave PAW DFT in VASP 6.6.1, with the potentials In_d, Ga_d_GW, Zn, O and H, at 450 eV, in a periodic amorphous cell of about 72 metal atoms, made self-consistent at the one k-point (¼, ¼, ¼). Each run begins with a rough one in PBEsol, which in a charged cell gives a BRMIX warning, as it starts from neutral atoms. Every run is a single point at a structure that r²SCAN relaxed in our DFT code, in a cell that a learned potential had quenched. A defect's structure is a minimum from a search about one site. It needn't be the lowest there, nor its charge the stable one. The cell has one defect for about 100 O, and a uniform background cancels any charge. Its O are matched to the perfect film's by the least movement, which also names any vacant site, and a distance from the defect is from the nearest of that site and its H. r²SCAN and LAK are meta-GGAs, and HSE06 is a screened hybrid. A shift is a core electron's binding energy, as XPS sees it, less its element's mean in the perfect cell. An initial-state shift has no hole, and is that of the depth of r²SCAN's 1s level, for the metals too. A shift with the hole comes from the cost in total energy of taking an electron from one atom's O 1s, In 3d, Ga 2p or Zn 2p shell and out of the cell, while the valence electrons relax, without spin, and the atoms and the other core electrons are held. That cost less the 1s level's depth is set against its mean over eight O, or two atoms of that metal, drawn at random from the perfect cell, and the difference is added to the initial-state shift. A defect's cell is aligned with the perfect one on the levels of the half of the atoms that lie furthest from the defect. The atoms described are any hydroxyl's O, the nearest metal to any H on metal and, where electrons are trapped, the nearby metal or pair of metals whose spheres gain most s electrons in r²SCAN. Beside an H, those must also match the metals that hold the electrons in our DFT code. If that leaves no O or no metal, the most changed one is added, which is that within 4 Å whose 1s level the defect moves most, up or down. In, Ga and Zn count as bonded to O within 2.65, 2.35 and 2.5 Å, and to H within 2.45, 2.2 and 2.25, and H to O within 1.3.", "film's_making": "The film is modelled by 8 cubic, periodic and stoichiometric cells of 168 atoms, with no surface and no hydrogen of their own. A learned potential cooled each from a melt, at 10 K/ps from 1,900 to 700 K, at no pressure. r²SCAN relaxed the cells to zero pressure, though a cube keeps a shear stress of about 1 GPa, and aged them: it put a vacancy (neutral, and +2) or a proton at each O, or a hydride beside each metal atom, relaxed, undid that and relaxed again, and kept any form that was over 0.04 eV lower with no O–O or metal–metal bond. A wider search can still find lower ones. A sputtered or ALD film isn't made so, and its structure may differ.", "known_errors": "An initial-state shift can have the wrong sign beside a defect: in our first 450 or so defects, r²SCAN's hole added 0.4 to 1.0 eV at a hydroxyl, and took 0.3 to 1.0 eV from a metal with trapped electrons, 0.2 ± 0.1 from a hydride's metal and 0.1 ± 0.2 from an O beside a vacancy. Beside a charged defect that was alone, with no free carriers, the shifts would be roughly 0.2 eV higher for each positive charge and lower for each negative one, which can be 100% of them, and that isn't added. The few drawn atoms leave the zero of the shifts with a hole unsure by about 0.04 eV, or 8% of a shift of 0.5 eV. In five defects' cells, a cutoff of 600 eV or four k-points moved r²SCAN's shifts by at most 0.01 eV, or 2% of their mean size. Between gases, such shifts were within about 5% of those of PySCF with all electrons, though each metal had only two or three gases. No larger cell was tried, and no second code has repeated a film.", "lab_check": "Against hydroxyls' measured O 1s shifts in eight crystalline hydroxides and oxyhydroxides, r²SCAN's were 14% (0.16 eV) off on average, mostly too small, which passes our bar of 25%. LAK's and HSE06's were 12% off. In amorphous InGaZnO₄, ZnGa₂O₄ and ZnAl₂O₄, seven separations of O 1s from a metal's line, less the same in that metal's own oxide, were 92% (0.23 eV) off in r²SCAN, which misses that bar, though the sources themselves scatter by 0.1 to 0.3 eV. The shifts of metal–metal bonds in GaSe and InSe had the right sign and were 33% too small, but are too few for a test. No shift at a vacancy or a hydride was checked.", "series": "XPS shifts: oxygen vacancies in amorphous Ga–Zn oxide (Ga:Zn = 2:1)", "cell": {"name": "cell 5, site 118", "atoms_with_no_defect": "Ga48 Zn24 O96", "side_Å": 12.79, "film's_density_g/cm³": 5.08}, "charge": "0", "metals_about_the_vacant_site_in_the_perfect_film": "Ga2Zn2", "atoms_within_4_Å_of_the_defect_or_described_below,_by_their_numbers_in_this_cell,_xyz_in_Å": "the vacant site: 0.00 0.00 0.00; Ga 33: -0.92 -0.15 1.33; Ga 29: -1.37 -0.49 -1.04; O 108: 1.20 0.98 -1.85; Zn 54: 0.71 2.34 -0.61; Zn 53: 2.19 -0.53 -1.23; O 99: -0.09 0.82 2.64; Zn 71: 0.83 -2.52 0.80; O 118: 1.39 -2.26 -1.07; O 83: -0.91 -2.04 1.82; O 109: -0.75 -0.83 -2.77; O 156: 2.32 1.52 1.26; O 147: 1.92 -1.40 1.97; O 153: -2.34 -2.04 -0.48; O 96: -2.60 0.53 1.68; O 144: -2.92 0.64 -1.64; Ga 1: 0.20 0.64 -3.37; O 106: 0.35 3.24 1.15; Ga 19: 3.14 -0.09 1.54; O 133: -1.08 3.29 -0.95; Ga 3: 1.18 2.28 2.57; O 146: 3.79 -0.38 -0.19; Zn 61: -1.62 2.01 2.98", "about_this_form": ["The perfect film here is a lower form of the cell, to which the search for this defect led, though the drawn atoms are the first form's."], "atoms": [{"line": "O 1s of atom 96", "is": "the most changed O within 4 Å", "neighbours_(and_how_many_O_each_metal_has)": "Ga at 1.77 Å (4 O), Ga at 1.85 Å (3 O), Zn at 2.20 Å (5 O)", "from_the_defect_Å": 3.14, "in_the_perfect_film": "Ga at 1.80 Å (4 O), Ga at 1.87 Å (4 O), Ga at 2.07 Å (5 O)", "moved_from_there_Å": 0.88, "initial-state_shift_in_r²SCAN_eV": -0.91, "of_which_the_change_from_the_perfect_film_eV": -0.47, "shift_with_the_hole_eV": {"r²SCAN": -1.0, "LAK": -1.02, "HSE06": -1.05}}, {"line": "Ga 2p of atom 29", "is": "a metal with a share of the trapped electrons", "neighbours": "O at 1.87, 1.91 and 2.01 Å; nearest metal Ga at 2.43 Å", "from_the_defect_Å": 1.79, "in_the_perfect_film": "O at 1.88, 1.90, 1.93, 1.96 and 2.07 Å; nearest metal Ga at 2.75 Å", "moved_from_there_Å": 0.3, "s_electrons_gained_in_r²SCAN": 0.16, "initial-state_shift_in_r²SCAN_eV": 0.29, "of_which_the_change_from_the_perfect_film_eV": 0.24, "shift_with_the_hole_eV": {"r²SCAN": -0.18, "LAK": -0.16, "HSE06": -0.19}}, {"line": "Ga 2p of atom 33", "is": "a metal with a share of the trapped electrons", "neighbours": "O at 1.84, 1.85 and 1.95 Å; nearest metal Ga at 2.43 Å", "from_the_defect_Å": 1.62, "in_the_perfect_film": "O at 1.78, 1.87, 1.88 and 1.90 Å; nearest metal Ga at 2.75 Å", "moved_from_there_Å": 0.37, "s_electrons_gained_in_r²SCAN": 0.07, "initial-state_shift_in_r²SCAN_eV": -0.2, "of_which_the_change_from_the_perfect_film_eV": 0.07, "shift_with_the_hole_eV": {"r²SCAN": -0.66, "LAK": -0.69, "HSE06": -0.69}}], "other_atoms_within_4_Å": {"columns": "the atom (and its neighbours), its distance from the defect in Å, its initial-state shift in r²SCAN, and the change in that from the perfect film, in eV", "rows": ["O 108 (GaZn2) 2.41 0.02 0.46", "Zn 54 (4 O, was 5 O) 2.52 0.01 0.24", "Zn 53 (3 O, was 4 O) 2.57 0.61 0.44", "O 99 (Ga2Zn) 2.77 -0.72 -0.06", "Zn 71 (4 O) 2.77 0.11 0.16", "O 118 (GaZn2) 2.87 0.01 0.27", "O 83 (Ga3Zn) 2.88 0.23 0.01", "O 109 (Ga2Zn) 2.99 -0.04 0.28", "O 156 (Ga2Zn, was Ga2Zn2) 3.05 -0.46 -0.24", "O 147 (Ga2Zn) 3.09 0.04 0.01", "O 153 (Ga3) 3.14 0.09 0.04", "O 144 (Ga3) 3.41 0.65 0.08", "Ga 1 (4 O) 3.43 0.00 0.32", "O 106 (Ga3Zn) 3.46 -0.38 -0.23", "Ga 19 (4 O) 3.50 -0.29 -0.01", "O 133 (Ga2Zn) 3.59 -0.30 0.11", "Ga 3 (6 O) 3.63 -0.51 -0.06", "O 146 (GaZn2) 3.81 -0.19 0.15", "Zn 61 (5 O, was 4 O) 3.95 -0.88 -0.41"]}, "initial-state_shifts_in_r²SCAN_of_the_cell's_95_O": {"mean_change_from_the_perfect_film_of_the_13_within_4_Å_eV": 0.03, "greatest_eV": {"here": 0.97, "at_the_same_sites_in_the_perfect_film": 0.91}, "number_over_+0.8_eV": {"here": 3, "at_the_same_sites_in_the_perfect_film": 3}}, "mean_seconds_for_one_hole_on_16_vCPUs,_with_the_last_two_starting_from_r²SCAN's_orbitals": {"the start in PBEsol": 256, "r²SCAN": 279, "LAK": 305, "HSE06": 2824}, "run_times": ["r²SCAN ground state, with core levels and field gradients, in VASP, 2 runs (167 to 168 atoms): 752 to 803 s each on 16 vCPUs (AMD EPYC, Intel Xeon).", "single points with a core hole in r²SCAN, then LAK, then HSE06, in VASP, 3 runs (167 atoms): 2,916 to 4,322 s each on 16 vCPUs (AMD EPYC, Intel Xeon).", "LAK ground state, with core levels and field gradients, in VASP (167 atoms): 638 s on 16 vCPUs (AMD EPYC).", "HSE06 ground state, with core levels and field gradients, in VASP (167 atoms): 4,388 s on 16 vCPUs (AMD EPYC)."]}